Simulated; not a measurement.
{"formula": "HfMo2O8", "space_group": "P-3m1", "property": "spin–orbit splittings at the band edges", "method": {"name": "r²SCAN with spin–orbit coupling", "program": "dft", "known_error": "In our tests on 11 semiconductors with no atom heavier than tellurium, r²SCAN's split-off energies were typically 5% under the measured ones (in Carrier and Wei, arXiv:cond-mat/0403409), while its gaps are usually too narrow, and its spin splittings have had only one test against measurement (Sakano et al., arXiv:1205.3005)."}, "notes": ["The bands, and so the gap, were made self-consistent with spin–orbit coupling, with no atom moved.", "The crystal has an inversion, which with time reversal keeps every level twofold, so no band's spins are split.", "Coordinates of k are in the reciprocal axes of the conventional cell.", "The remaining notes are on the crystal's structure and ground state.", "In a wide-gap oxide of Ti, V, Nb, Ta, Mo or W, the gap in r²SCAN+rVV10 is typically 0 to 15% below the measured edge of absorption, by our tests."], "structure": {"cell": {"a": 5.878, "c": 5.637}, "sites": [["Hf", "1a", 0, 0, 0], ["Mo", "2d", "1/3", "2/3", 0.3065], ["O", "2d", "1/3", "2/3", 0.6082], ["O", "6i", 0.1669, 0.8331, 0.2066]], "relaxed_in": "r²SCAN+rVV10", "starting_structure": "a calculated one from the Open Quantum Materials Database"}, "values": {"r²SCAN_gap_without_the_coupling_eV": 3.77, "r²SCAN_gap_with_the_coupling_eV": 3.7, "valence_top_at": "near k = (0, 0.33, 0.17)", "conduction_bottom_at": "Γ", "valence_spin_splitting_meV": 0, "valence_spin_splitting_coefficient_α_eV_Å": 0, "conduction_spin_splitting_meV": 0, "conduction_spin_splitting_coefficient_α_eV_Å": 0}, "ground_state": {"method": "r²SCAN+rVV10", "program": "dft", "energy_above_hull_meV_per_atom": 27, "magnetic_order": "none"}, "notes_on_the_results": {"notes": ["Without the coupling, neither edge is a threefold level that lies clear of the other bands, so no split-off energy is given.", "The remaining notes are on the crystal's structure and ground state.", "The crystal lies 27 meV per atom above another structure of this formula, one from the Materials Project in space group C2/c."]}, "run_times": {"this_property": ["r²SCAN single point, 2 runs (11 atoms): 7 s (4×4×4 k-mesh) and 10 s (336 k-points) on 4 vCPUs (AMD EPYC).", "r²SCAN single point with band energies, 3 runs (11 atoms, 4×4×4 k-mesh): from 7 s (bands at 15 k-points) to 10 s (bands at 52 k-points) on 4 vCPUs (AMD EPYC), summing to 24 s.", "r²SCAN+SOC single point with band energies (11 atoms, 4×4×4 k-mesh, with a search for the band edges over many further k-points): 7 s on 16 vCPUs (AMD EPYC).", "Together these used 4.6 vCPU-minutes."]}}